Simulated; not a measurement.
{"formula": "InAl7N8", "space_group": "Cm", "property": "a dopant's or impurity's charge states, levels and formation energy", "of": {"defect": "Be on Al's site", "site": ["Al", "4b", 0.2497, 0.2528, 0.5039]}, "series": ["Guests on Al's site in InAl7N8 (Cm)", "Be on Al's site in different crystals"], "results": {"r²SCAN": {"method": {"name": "r²SCAN supercell at one k-point, searched from several starting structures in PBEsol, corrected for its size, and set against HSE06's band edges, with the energies of the states that are stable or nearly so from a larger supercell of 128 atoms", "program": "VASP 6.6.1 for the supercells and the alignment of the band edges, and our DFT code for the host's permittivities, gap in HSE06 and competing phases, with our own scripts for the search, the relaxations and the size correction", "known_error": "As it's run here, 23 levels of single acceptors were 0.20 eV from measured ones on average, or 48% of their mean depth, and mostly too deep. It gave no value for 1 more, which may be the harder ones. The tests of the method as it's run here weren't blind: the calculation, and our rules for which values count, were refined after results on those cases had been seen, though nothing was fitted to them. With earlier builds and no larger supercell, a blind test missed our pass mark on 15 acceptors, whose depths were 0.20 eV from measured ones on average (75% of the mean depth), and mostly too large. Localised holes have come out as much as 0.8 eV too deep, which for Zn in Ga₂O₃ was 108% of the measured depth. Formation energies were checked only for 8 interstitial 3d metals in Si, and were 0.43 eV (16%) from measured ones on average, and mostly too low.", "formation_energies": "They are VASP's, all lowered by 0.01 eV, which is our DFT code's difference from it on single points at a charge of −1, each with its own elements. That is because VASP's PAW files here are lighter."}, "values": {"host_band_gap_in_HSE06_eV": 4.53, "stable_charges": [0, -1], "further_charges_may_be_stable": true, "transition_levels": [{"charges": "0/-1", "rests_on": "the carrier's orbital in the distorted cell without it, which avoids self-interaction", "above_valence_band_eV": 1.27, "below_conduction_band_eV": 3.26, "kind": "hole localised at the defect"}], "formation_energy_with_fermi_level_at_valence_band_top_eV": {"+1": 2.31, "0": 2.04, "-1": 3.31}, "formation_energy_with_fermi_level_in_mid_gap_eV": 1.04, "growth_for_these_energies": {"chemical_potentials_from_elements_at_0_K_eV": {"Be": -1.89, "Al": -3.06}, "in_equilibrium_with": ["the phases into which the crystal would decompose, in its place", "elemental In", "solid InN from the Materials Project", "solid Be₃N₂ from the Materials Project", "solid AlN from the Materials Project"]}, "unpaired_electrons": {"0": 1, "-1": 0}, "capture_of_a_carrier": {"charge_before": 0, "captures": "electron", "zero_phonon_line_eV": 3.26, "relaxation_energy_eV": 1.05, "mean_phonon_energy_meV": 62, "huang_rhys_factor": 16.9, "classical_barrier_to_nonradiative_capture_eV": 1.17, "emission_peak_if_radiative_eV": 2.21, "emission_width_at_300_K_eV": 0.66}}, "bader_charges": {"method": "Bader's partition of r²SCAN's density in our DFT code, on VASP's structures and spins, in units of e. They are usually much smaller than formal charges.", "by_the_cell's_charge": {"−1": {"guest": 1.73, "atom_that_it_replaces": 2.5, "nearest_neighbours": [{"element": "N", "count": 4, "mean_charge": -2.35, "in_the_perfect_crystal": -2.38}]}}}, "second_code": {"method": "Our DFT code repeated the stable states in r²SCAN as single points on VASP's structures and spins, with its own PAW files and its own energies of the elements. It then searched each for a lower electronic state, with the spin free and the atoms held. The structures, the band edges, any change in a larger supercell and any hydrogen-like estimate are taken from the first calculation, so those aren't checked. For a localised carrier only the closed shell at its structure was repeated, since its energy is taken from that.", "levels_above_valence_band": {"(0/−1)": {"VASP_eV": 1.27, "dft_eV": 1.26, "difference_as_percent_of_the_gap": -0.2}}, "formation_energy_from_the_elements_in_mid_gap": {"VASP_eV": 2.22, "dft_eV": 2.21, "difference_as_percent": -0.6}, "search_by_charge": {"−1": "It found no state more than 0.05 eV lower."}}}, "HSE06": {"method": {"name": "HSE06 supercell at one k-point, with the atoms relaxed from where r²SCAN left them after a search in PBEsol, and from its own state with a further hole, and corrected for its size, with r²SCAN's changes of energy in a larger supercell of 128 atoms", "program": "Our DFT code, after the semilocal runs in VASP 6.6.1, with our own scripts for the search, the relaxations and the size correction", "known_error": "As it's run here, 22 levels of single acceptors were 0.12 eV from measured ones on average, or 29% of their mean depth. It gave no value for 2 more, which may be the harder ones. The tests of the method as it's run here weren't blind: the calculation, and our rules for which values count, were refined after results on those cases had been seen, though nothing was fitted to them. It usually binds a localised hole less deeply than the study in r²SCAN does."}, "values": {"host_band_gap_eV": 4.54, "stable_charges": [1, 0, -1], "further_charges_may_be_stable": true, "transition_levels": [{"charges": "+1/0", "above_valence_band_eV": 0.12, "below_conduction_band_eV": 4.42}, {"charges": "0/-1", "above_valence_band_eV": 1.0, "below_conduction_band_eV": 3.54}], "capture_of_a_carrier": {"charge_before": 0, "captures": "electron", "zero_phonon_line_eV": 3.54, "relaxation_energy_eV": 1.14, "mean_phonon_energy_meV": 62, "huang_rhys_factor": 18.3, "classical_barrier_to_nonradiative_capture_eV": 1.27, "emission_peak_if_radiative_eV": 2.4, "emission_width_at_300_K_eV": 0.69}}}, "DD-RSH-CAM": {"method": {"name": "DD-RSH-CAM supercell at one k-point, with the atoms relaxed from where r²SCAN left them after a search in PBEsol, and from its own state with a further hole, and corrected for its size, with r²SCAN's changes of energy in a larger supercell of 128 atoms", "program": "Our DFT code, after the semilocal runs in VASP 6.6.1, with our own scripts for the search, the relaxations and the size correction", "known_error": "As it's run here, 20 levels of single acceptors were 0.53 eV from measured ones on average, or 122% of their mean depth, and mostly too deep. We count that as a miss. It gave no value for 4 more, which may be the harder ones. The tests of the method as it's run here weren't blind: the calculation, and our rules for which values count, were refined after results on those cases had been seen, though nothing was fitted to them. Localised holes have come out over 1 eV too deep, which for Li in MgO is over 150% of the measured depth."}, "values": {"host_band_gap_eV": 5.22, "stable_charges": [1, 0, -1], "further_charges_may_be_stable": true, "transition_levels": [{"charges": "+1/0", "above_valence_band_eV": 0.62, "below_conduction_band_eV": 4.6}, {"charges": "0/-1", "above_valence_band_eV": 1.69, "below_conduction_band_eV": 3.52}], "capture_of_a_carrier": {"charge_before": 0, "captures": "electron", "zero_phonon_line_eV": 3.52, "relaxation_energy_eV": 1.2, "mean_phonon_energy_meV": 64, "huang_rhys_factor": 18.8, "classical_barrier_to_nonradiative_capture_eV": 1.13, "emission_peak_if_radiative_eV": 2.33, "emission_width_at_300_K_eV": 0.71}}}}, "agreement": "The functionals r²SCAN, HSE06 and DD-RSH-CAM agree that this defect can turn negative (an acceptor level), but not on whether it can also turn positive (a donor level): in r²SCAN it is stable at a charge of 0 and −1; in HSE06 and DD-RSH-CAM at +1, 0 and −1. A level counts here however deep it is, and needn't dope the crystal. Further charges may be stable in each. Of the levels that can be compared, (0/−1) differs most: r²SCAN, HSE06 and DD-RSH-CAM put it 28%, 22% and 32% of the way up their gaps, and differ by 10% of the gap. These results aren't independent: the hybrids start from r²SCAN's structures and spins, from each other's, or from their own with a further hole, and try no other charge, and r²SCAN takes HSE06's band edges. At a charge of +1 their spins differ, with a net moment of 0 μB in r²SCAN, 2 μB in HSE06 and 2 μB in DD-RSH-CAM.", "formation_energy_from_the_elements_in_mid_gap": {"about": "The guest comes from its element at 0 K, and any atom that it replaces returns to its own, so no compound limits their chemical potentials. The Fermi level is in the middle of HSE06's gap, and each method has its own lowest charge there. The elements have r²SCAN's structures and magnetic orders in each method, but for weak moments and moves worth under 0.05 eV, and any change that r²SCAN found in a larger supercell is added in each, unless the notes on HSE06 say otherwise. Unless it's noted otherwise, the r²SCAN and rev-vdW-DF2 values are VASP's, shifted by our DFT code's difference from it on single points in r²SCAN. The HSE06 value comes from the same code and supercells as its levels, with no dispersion forces. The rev-vdW-DF2 value comes from single points in VASP on r²SCAN's structures and spins, at each charge within 0.5 eV of the lowest in r²SCAN. HSE06's and rev-vdW-DF2's formation energies haven't been checked against measurements.", "r²SCAN": {"program": "VASP, shifted towards our DFT code", "charge": -1, "energy_eV": 2.21}, "HSE06": {"program": "our DFT code", "charge": -1, "energy_eV": 2.15, "by_charge_with_fermi_level_at_valence_band_top_eV": {"+1": 3.31, "0": 3.42, "−1": 4.42}}, "rev-vdW-DF2": {"program": "VASP, shifted towards our DFT code", "charge": -1, "energy_eV": 1.88}, "agreement": {"on_the_sign": "they agree", "spread_eV": 0.33, "spread_as_percent_of_the_mean_size": 16}}, "explaining_quantities": {"about": "These are for the first supercell, and the charges that came out stable, except those whose energy is only an estimate. Each functional relaxes from the last one's structure, and stops once it's predicted to gain under 8 meV more (16 in r²SCAN, after its first step), so distances may be a few hundredths of an Å off its own minimum, or still the last one's. One k-point can split bonds that should be equal, by as much as 6% for a soft centre in a narrow gap, and so a splitting of that size doesn't show a real distortion. A guest's move off its site may be false too. Orbitals are Kohn–Sham ones at the supercell's one k-point, which misses the band edges, and count from that functional's own valence-band top with no correction for the cell's charge, so they aren't transition levels. The nearest atoms needn't all be bonded.", "host_band_edges_on_r²SCAN's_structure_with_the_mean_potentials_aligned": {"r²SCAN": {"valence_band_top_eV": 0.0, "conduction_band_bottom_eV": 3.81}, "HSE06": {"valence_band_top_eV": -0.63, "conduction_band_bottom_eV": 3.9}}, "host_static_permittivity_in_r²SCAN_principal_values": [8.3, 8.3, 9.5], "r²SCAN": {"moments_and_shares": "within VASP's atomic spheres", "nearest_atoms_of_the_replaced_atom_Å": {"N": [1.86, 1.87, 1.92, 1.92]}, "by_charge": {"0": {"nearest_atoms_Å": {"N": [1.67, 1.68, 1.78, 2.59]}, "guest_off_its_site_Å": 0.43, "largest_move_of_a_host_atom_Å": 0.25, "percent_of_the_trapped_carrier_on_the_guest": 1}, "-1": {"nearest_atoms_Å": {"N": [1.77, 1.79, 1.86, 1.92]}, "guest_off_its_site_Å": 0.04, "largest_move_of_a_host_atom_Å": 0.08, "the_cell's_moment_μB": 0, "highest_filled_orbital": {"eV": 0.15, "percent_on_the_guest": 1}, "lowest_empty_orbital": {"eV": 4.81, "percent_on_the_guest": 0}}}}, "HSE06": {"moments_and_shares": "Hirshfeld's and Voronoi's, in our DFT code", "nearest_atoms_of_the_replaced_atom_Å": {"N": [1.86, 1.87, 1.92, 1.92]}, "by_charge": {"+1": {"nearest_atoms_Å": {"N": [1.66, 1.7, 1.72, 2.65]}, "guest_off_its_site_Å": 0.46, "largest_move_of_a_host_atom_Å": 0.28, "the_cell's_moment_μB": 2, "moment_on_the_guest_μB": 0.03, "highest_filled_orbital": {"eV": -0.12, "percent_on_the_guest": 0}, "lowest_empty_orbital": {"eV": 0.82, "percent_on_the_guest": 1}}, "0": {"nearest_atoms_Å": {"N": [1.67, 1.68, 1.77, 2.63]}, "guest_off_its_site_Å": 0.44, "largest_move_of_a_host_atom_Å": 0.27, "the_cell's_moment_μB": 1, "moment_on_the_guest_μB": 0.02, "highest_filled_orbital": {"eV": -0.03, "percent_on_the_guest": 1}, "lowest_empty_orbital": {"eV": 1.99, "percent_on_the_guest": 3}}, "-1": {"nearest_atoms_Å": {"N": [1.77, 1.79, 1.87, 1.93]}, "guest_off_its_site_Å": 0.04, "largest_move_of_a_host_atom_Å": 0.08, "the_cell's_moment_μB": 0, "highest_filled_orbital": {"eV": 0.13, "percent_on_the_guest": 2}, "lowest_empty_orbital": {"eV": 5.58, "percent_on_the_guest": 1}}}}, "DD-RSH-CAM": {"moments_and_shares": "Hirshfeld's and Voronoi's, in our DFT code", "nearest_atoms_of_the_replaced_atom_Å": {"N": [1.86, 1.87, 1.92, 1.92]}, "by_charge": {"+1": {"nearest_atoms_Å": {"N": [1.65, 1.71, 1.71], "Al": [2.7]}, "guest_off_its_site_Å": 0.49, "largest_move_of_a_host_atom_Å": 0.3, "the_cell's_moment_μB": 2, "moment_on_the_guest_μB": 0.03, "highest_filled_orbital": {"eV": -0.12, "percent_on_the_guest": 0}, "lowest_empty_orbital": {"eV": 1.96, "percent_on_the_guest": 1}}, "0": {"nearest_atoms_Å": {"N": [1.67, 1.68, 1.78, 2.7]}, "guest_off_its_site_Å": 0.48, "largest_move_of_a_host_atom_Å": 0.3, "the_cell's_moment_μB": 1, "moment_on_the_guest_μB": 0.01, "highest_filled_orbital": {"eV": -0.04, "percent_on_the_guest": 1}, "lowest_empty_orbital": {"eV": 3.24, "percent_on_the_guest": 4}}, "-1": {"nearest_atoms_Å": {"N": [1.77, 1.79, 1.87, 1.94]}, "guest_off_its_site_Å": 0.04, "largest_move_of_a_host_atom_Å": 0.07, "the_cell's_moment_μB": 0, "highest_filled_orbital": {"eV": 0.13, "percent_on_the_guest": 2}, "lowest_empty_orbital": {"eV": 6.36, "percent_on_the_guest": 1}}}}}, "structure": {"host": {"relaxed_in": "r²SCAN", "relaxed_by": "our DFT code", "cell": {"a": 10.17, "b": 6.315, "c": 7.464, "beta": 132.77}, "sites": [["In", "2a", 0, 0, 0], ["Al", "2a", 0.0872, 0, 0.6678], ["Al", "2a", 0.5008, 0, 0.0076], ["Al", "2a", 0.5767, 0, 0.6676], ["Al", "4b", 0.2497, 0.2528, 0.5039], ["Al", "4b", 0.3373, 0.2498, 0.1753], ["N", "2a", 0.2086, 0, 0.0022], ["N", "2a", 0.277, 0, 0.6695], ["N", "2a", 0.6919, 0, 0.0059], ["N", "2a", 0.7506, 0, 0.6437], ["N", "4b", 0.0273, 0.2674, 0.1858], ["N", "4b", 0.439, 0.2528, 0.5054]], "starting_structure": "an ordered model of a disordered alloy, made by putting other elements into a structure from the Materials Project or the Crystallography Open Database and relaxing it with the learned potential PET-OMat"}, "defect_in_r²SCAN": {"supercell_vectors_Å": [[-5.07, 6.315, 5.478], [5.07, 6.315, -5.478], [-5.1, 6.315, -5.481]], "the_16_nearest_atoms_from_the_guest_by_charge_Å": {"0": [["N", -0.22, 0.09, -1.66], ["N", -0.27, 1.49, 0.73], ["N", -0.13, -1.54, 0.88], ["N", 2.59, -0.01, 0.01], ["Al", -2.05, -1.6, 0.9], ["N", -2.75, -0.04, 0.02], ["Al", -2.1, -0.02, -1.79], ["Al", -2.16, 1.55, 0.9], ["Al", 0.42, 3.08, 0.0], ["Al", 0.41, 1.54, -2.67], ["In", 0.45, 1.53, 2.68], ["In", 0.44, -1.57, -2.71], ["Al", 0.42, -3.16, 0.01], ["Al", 0.42, -1.58, 2.74], ["Al", 2.92, -1.64, 0.93], ["N", -0.22, 3.03, -1.74]], "-1": [["N", -0.64, 0.07, -1.65], ["N", -0.69, 1.48, 0.74], ["N", 1.86, -0.02, 0.03], ["N", -0.55, -1.6, 0.91], ["Al", 2.44, -1.6, 0.9], ["Al", -2.5, -0.04, -1.75], ["Al", -0.01, 3.05, 0.02], ["Al", -0.03, 1.51, -2.66], ["Al", 2.51, -0.05, -1.75], ["Al", -2.45, -1.61, 0.91], ["In", 0.01, 1.5, 2.68], ["Al", 2.56, 1.51, 0.91], ["Al", -2.56, 1.51, 0.9], ["In", 0.0, -1.59, -2.69], ["Al", -0.02, -1.62, 2.75], ["Al", -0.02, -3.19, 0.03]]}}}, "notes": {"on all the methods": ["Charges from +1 to −1 were calculated, in a supercell of 64 atoms whose images lie 9.8 Å apart. There, at one mean-value k-point, away from Γ, VASP relaxed 76 defect structures with PBEsol, and then, with r²SCAN, the best at each charge that the defect held. A relaxation stops, often at its first step in the second functional, once it is predicted to gain under 4 meV more in the first or 8 meV in the second (16 after its first step), and that gain is counted. One that runs out of steps may have up to 50 meV left. The size correction (after Kumagai and Oba) uses a static permittivity of 8.3 to 9.5 by axis. Of the structures in PBEsol, 20 began from random distortions on the reported site, at charges of +1, 0 and −1, and eleven of these came to no usable end. Where PBEsol left other forms near the best there, the lowest few were relaxed in r²SCAN too. Last, two in PBEsol began from the best structure of a nearby charge. That stage, with its finds carried to nearby charges, lowered the first supercell's own state by 0.16 eV at 0. Each of three sites of Al had its own search through the charges. The numbers here are for the site Al4, on which the defect costs least in r²SCAN, to within 0.05 eV, at a charge of 0. Of the five sites that Al has, only three were calculated.", "The levels on the other sites are only for information, and are from r²SCAN's energies in the first supercell, counted from HSE06's valence-band top. On Al5 it costs 0.02 eV more in mid-gap, and has (0/−1) at 1.20 eV. On Al1 it costs 0.07 eV more in mid-gap, and has (0/−1) at 1.22 eV.", "Only the nearest neighbours are listed, so longer bonds may be left out.", "An element's sites are numbered in the order in which the structure lists them.", "Every value leaves out spin–orbit coupling, which in r²SCAN hardly changes the host's gap.", "The host was relaxed with its symmetry kept. On a coarser k-mesh that both codes took, VASP's gap with the supercell's PAW files differs from our DFT code's in HSE06 by −0.011 eV (−0.2%), and in DD-RSH-CAM by −0.041 eV (−0.8%). The conduction-band bottom is set by our DFT code's gap, so depths below it from VASP's cells would change by as much against VASP's own.", "DD-RSH-CAM's share of exact exchange comes from the electronic permittivity in r²SCAN, and wasn't made self-consistent. Fitted to the screening in the random-phase approximation on r²SCAN's bands, its inverse range is 1.43 Å⁻¹.", "The search can still miss a lower structure. In 91 settled defects of a random sample, twelve further random starting structures at each charge that they held lowered the least energy at some Fermi level by over 0.1 eV in 11, in r²SCAN's first supercell. The median of those falls was 0.4 eV (17% of the gap), and the largest 1.9 eV. Counting unstable charges too, 27 of 424 states fell by over 0.1 eV. This record's values include no such further random structures.", "At a charge of 0, the stage with random starts replaced the search's earlier state, for a gain of under 0.5 eV. That earlier state didn't go on to any larger supercell or hybrid, where it could be the lower. ", "To scale any error here, 0.1 eV is 2.2% of this crystal's gap in HSE06. The tests and other runs of ours that the methods' notes cite mostly used earlier builds of the programs."], "on r²SCAN": ["Aligned by the mean electrostatic potential, HSE06's valence-band top lies 0.63 eV below r²SCAN's, and its conduction-band bottom 0.09 eV above r²SCAN's, whose gap is 3.81 eV with the supercell's settings. Unless it is said below, a deep level stays put while those edges move, so its depth changes by that edge's shift.", "With r²SCAN, VASP also relaxed the states that are stable or nearly so in a larger supercell, of 128 atoms whose images lie 12.0 Å apart, and corrected them likewise. That changed their energies by +0.05 eV at +1, +0.04 eV at 0, +0.02 eV at 0 with the hole trapped and −0.01 eV at −1. The results include those changes, while the structures and the relaxation that follows a capture are the first cell's. Any other charge takes the change of the nearest one that was repeated without a trapped carrier. Counting from the valence-band top, the first cell alone gave (0/−1) at 1.31 eV.", "At the level (0/−1) the hole is localised on a single N (one with 3 Al and 1 Be neighbours). Its energy is taken from the orbital that it empties, in the distorted cell with that orbital filled, since r²SCAN would spread it out, and moves with the valence-band top from r²SCAN to HSE06. It isn't known whether the defect can turn positive, since no starting structure put a second hole into the first one's distortion.", "At a charge of −1, it has 4 N at 1.77 to 1.92 Å, where Al had 4 N at 1.86 to 1.92 Å. At a charge of 0 the defect has the localised hole. 66% of its orbital is on one N. The N's bond to Be, of 1.86 Å, lengthens by 0.73 Å, and its 3 bonds to Al, of 1.89 Å, lengthen by 0.01 Å. The N moves 0.36 Å relative to those neighbours.", "At a charge of +1 it or the atoms near it can rearrange, but the best such structure that was found misses being stable by 0.27 eV where it comes nearest: it has 4 N at 1.73 to 1.86 Å, where Al had 4 N at 1.86 to 1.92 Å, and lies 0.3 Å off the site.", "By these energies the crystal can't form from N₂ at 1000 K and 1 bar (−1.03 eV for N), so, of the growths that its competing phases allow, the one that needs the least of that gas is taken, whether or not it is the best. These energies put the crystal 45 meV per atom above its competing phases of other formulas, so it is taken as level with them, which narrows the chemical potentials' range or fixes them.", "At a charge of 0 the defect can capture an electron from the conduction-band bottom, which frees 3.26 eV. The atoms then move, by 2.0 amu^½ Å in mass-weighted distance, and give 1.05 eV to phonons, so the emission peaks at 2.21 eV. Of that relaxation, 0.22 eV is the correction for the cell's size, mostly for the ions' polarisation beyond it. The motion and its forces are only those within the cell. By the forces that set off that motion, the phonons' mean energy is 62 meV, and so the Huang–Rhys factor is 17. That makes the band 0.60 eV wide at half its height in the cold, and 0.66 eV at 300 K. The two states' parabolas cross 1.2 eV up, which is the classical barrier to capture without light. Any error in HSE06's gap passes into these energies. Stiff modes rule the phonons' mean energy, so the Huang–Rhys factor is a lower bound. In our tests of an earlier version of this method in GaN, emission peaks were 0.15 to 0.9 eV too low, or 4 to 26% of its gap.", "With the Fermi level less than 1.22 eV below the conduction-band bottom its energy is below zero, so it would form until it had pushed the Fermi level back.", "HSE06 often makes so wide a gap too narrow, by a few tenths of an eV or, in the widest, by over 2 eV, so levels may lie further from one edge or both than is given, and one just inside the true gap may be missed. The edges' error also passes into the formation energies of charged states, and of those with a shallow or localised carrier.", "The chemical potentials rest on energies at 0 K in r²SCAN, by our DFT code, of the elements, the host and any competing phases, each relaxed within its symmetry and searched for lower magnetic states in small cells. Those phases were picked from lists of known and predicted crystals by earlier calculations and learned potentials' estimates, so one may have been missed. Unmeasured cells that seem to be only the host with a little of the guest weren't counted."], "on HSE06": ["Our DFT code then relaxed the perfect cell and five of the defect's structures in HSE06, on the same lattice. The perfect cell's atoms moved by up to 0.01 Å, which gained 0.01 eV, and the defect's structures were given the same moves beforehand. The valence-band top and the gap of 4.54 eV are HSE06's by our DFT code for the crystal's own cell, whose atoms were relaxed likewise, but on a k-mesh and with its symmetry kept. That widened the gap by 0.01 eV.", "At each structure's end our DFT code searched for a lower electronic state, with the net spin free. The atoms were held in that search, so it can miss a state that is lower only once they have moved. For the states that count it found none more than 0.03 eV lower.", "At a charge of +1 the defect was also relaxed from this hybrid's state at a charge of 0, with a further hole put on another N nearby, which gave the state that counts, whose gain on relaxing is from there. It takes the larger supercell's change at 0, whatever is said of its own charge.", "With r²SCAN, VASP also relaxed the states that are stable or nearly so in a larger supercell, of 128 atoms whose images lie 12.0 Å apart, and corrected them likewise. That changed their energies by +0.05 eV at +1, +0.02 eV at 0 and −0.01 eV at −1. HSE06 wasn't run in that cell, and its energies at those charges are given the same changes. Any other charge takes the change of the nearest one that was repeated without a trapped carrier. Where its own hole is spread and not trapped, that state takes the change of the one without it.", "As the Fermi level rises through the gap, the defect's charge goes from +1 to 0, then −1. (+1/0) lies 0.12 eV above the valence-band top and 4.42 eV below the conduction-band bottom. (0/−1) lies 1.00 eV above the valence-band top and 3.54 eV below the conduction-band bottom.", "Counting from the valence-band top, the study from r²SCAN's energies, in HSE06's gap of 4.53 eV on r²SCAN's structure, has (0/−1) at 1.27 eV. That study's energy at a charge of 0 isn't plain r²SCAN's, whose self-interaction tends to spread a carrier. The trapped hole's energy is taken from its orbital, as calculated in the same structure without that carrier.", "At a charge of −1, it has 4 N at 1.77 to 1.93 Å, where Al had 4 N at 1.86 to 1.92 Å. At a charge of 0, with one unpaired electron and 67% of the atoms' spin on one N, it has 3 N at 1.67 to 1.77 Å, where Al had 4 N at 1.86 to 1.92 Å (of which 1 N is now 2.63 Å away), and lies 0.4 Å off the site. At a charge of +1, with two unpaired electrons and 56% of the atoms' spin on two N, it has 3 N at 1.66 to 1.72 Å, where Al had 4 N at 1.86 to 1.92 Å (of which 1 N is now 2.65 Å away), and lies 0.5 Å off the site.", "The defect's own relaxation in HSE06 gained 0.55 eV at +1, 0.01 eV at 0 and 0.00 eV at −1. With self-interaction taken out, the study in r²SCAN traps a hole 1.27 eV from the valence-band top, at a charge of 0. Methods can differ by half an eV or more on such a carrier, even on one structure.", "At a charge of 0 the defect can capture an electron from the conduction-band bottom, which frees 3.54 eV. The atoms then move, by 2.2 amu^½ Å in mass-weighted distance, and give 1.14 eV to phonons, so the emission peaks at 2.40 eV. Of that relaxation, 0.19 eV is the correction for the cell's size, mostly for the ions' polarisation beyond it. The motion and its forces are only those within the cell. By the forces that set off that motion, the phonons' mean energy is 62 meV, and so the Huang–Rhys factor is 18. That makes the band 0.63 eV wide at half its height in the cold, and 0.69 eV at 300 K. The two states' parabolas cross 1.3 eV up, which is the classical barrier to capture without light. Any error in HSE06's gap passes into these energies. Stiff modes rule the phonons' mean energy, so the Huang–Rhys factor is a lower bound. This hybrid's light, as it's calculated here, wasn't checked against measurement.", "HSE06 often makes so wide a gap too narrow, by a few tenths of an eV or, in the widest, by over 2 eV, so levels may lie further from one edge or both than is given, and one just inside the true gap may be missed.", "The search can miss holes that are trapped on separate anions, and the hybrid was given a further start for them only where its notes say so, on one choice of atoms. So a state with several holes may lie lower than any here, by some tenths of an eV or more, which would move or add levels on the valence band's side.", "A further hole began with its spin parallel to the others. "], "on DD-RSH-CAM": ["Our DFT code then relaxed the perfect cell and five of the defect's structures in DD-RSH-CAM, on the same lattice. The perfect cell's atoms moved by up to 0.01 Å, which gained 0.01 eV, and the defect's structures were given the same moves beforehand. The valence-band top and the gap of 5.22 eV are DD-RSH-CAM's by our DFT code for the crystal's own cell, whose atoms were relaxed likewise, but on a k-mesh and with its symmetry kept. That widened the gap by 0.01 eV. DD-RSH-CAM's share of exact exchange falls from 100% at short range to 22% at long range, which is the inverse of the crystal's electronic permittivity, and is half way between at 0.3 Å.", "At each structure's end our DFT code searched for a lower electronic state, with the net spin free. The atoms were held in that search, so it can miss a state that is lower only once they have moved. For the states that count it found none more than 0.03 eV lower.", "At a charge of +1 the defect was also relaxed from this hybrid's state at a charge of 0, with a further hole put on another N nearby, which gave the state that counts, whose gain on relaxing is from there. It takes the larger supercell's change at 0, whatever is said of its own charge.", "With r²SCAN, VASP also relaxed the states that are stable or nearly so in a larger supercell, of 128 atoms whose images lie 12.0 Å apart, and corrected them likewise. That changed their energies by +0.05 eV at +1, +0.02 eV at 0 and −0.01 eV at −1. DD-RSH-CAM wasn't run in that cell, and its energies at those charges are given the same changes. Any other charge takes the change of the nearest one that was repeated without a trapped carrier. Where its own hole is spread and not trapped, that state takes the change of the one without it.", "As the Fermi level rises through the gap, the defect's charge goes from +1 to 0, then −1. (+1/0) lies 0.62 eV above the valence-band top and 4.60 eV below the conduction-band bottom. (0/−1) lies 1.69 eV above the valence-band top and 3.52 eV below the conduction-band bottom.", "Counting from the valence-band top, the study from r²SCAN's energies, in HSE06's gap of 4.5 eV, has (0/−1) at 1.27 eV. That puts (0/−1) 3.26 eV below HSE06's conduction-band bottom. That study's energy at a charge of 0 isn't plain r²SCAN's, whose self-interaction tends to spread a carrier. The trapped hole's energy is taken from its orbital, as calculated in the same structure without that carrier.", "At a charge of −1, it has 4 N at 1.77 to 1.94 Å, where Al had 4 N at 1.86 to 1.92 Å. At a charge of 0, with one unpaired electron and 70% of the atoms' spin on one N, it has 3 N at 1.67 to 1.78 Å, where Al had 4 N at 1.86 to 1.92 Å (of which 1 N is now 2.70 Å away), and lies 0.5 Å off the site. At a charge of +1, with two unpaired electrons and 63% of the atoms' spin on two N, it has 3 N at 1.65 to 1.71 Å, where Al had 4 N at 1.86 to 1.92 Å (of which 1 N is now 2.70 Å away), and lies 0.5 Å off the site.", "The defect's own relaxation in DD-RSH-CAM gained 0.47 eV at +1, 0.03 eV at 0 and 0.01 eV at −1. With self-interaction taken out, the study in r²SCAN traps a hole 1.27 eV from the valence-band top, at a charge of 0. Methods can differ by half an eV or more on such a carrier, even on one structure.", "At a charge of 0 the defect can capture an electron from the conduction-band bottom, which frees 3.52 eV. The atoms then move, by 2.3 amu^½ Å in mass-weighted distance, and give 1.20 eV to phonons, so the emission peaks at 2.33 eV. Of that relaxation, 0.21 eV is the correction for the cell's size, mostly for the ions' polarisation beyond it. The motion and its forces are only those within the cell. By the forces that set off that motion, the phonons' mean energy is 64 meV, and so the Huang–Rhys factor is 19. That makes the band 0.65 eV wide at half its height in the cold, and 0.71 eV at 300 K. The two states' parabolas cross 1.1 eV up, which is the classical barrier to capture without light. Any error in DD-RSH-CAM's gap passes into these energies. Stiff modes rule the phonons' mean energy, so the Huang–Rhys factor is a lower bound. This hybrid's light, as it's calculated here, wasn't checked against measurement.", "The search can miss holes that are trapped on separate anions, and the hybrid was given a further start for them only where its notes say so, on one choice of atoms. So a state with several holes may lie lower than any here, by some tenths of an eV or more, which would move or add levels on the valence band's side.", "A further hole began with its spin parallel to the others. "]}, "run_times": ["HSE06 single point, with a search for lower states, in our DFT code, 2 runs (64 atoms): 89 to 102 s each on 8 vCPUs (AMD EPYC, Intel Xeon).", "HSE06 relaxation, with a search for lower states, in our DFT code, 6 runs (64 atoms): 68 to 527 s each on 8 vCPUs (AMD EPYC, Intel Xeon).", "HSE06 band edges of the host in our DFT code (16 atoms): 20 s on 16 vCPUs (AMD EPYC).", "HSE06 relaxation of the host's own cell in our DFT code (16 atoms): 82 s on 8 vCPUs (Intel Xeon).", "HSE06 band edges of the host in our DFT code (16 atoms): 69 s on 8 vCPUs (Intel Xeon).", "DD-RSH-CAM single point, with a search for lower states, in our DFT code, 2 runs (64 atoms): 72 to 201 s each on 8 vCPUs (AMD EPYC).", "DD-RSH-CAM relaxation, with a search for lower states, in our DFT code, 6 runs (64 atoms): 85 to 1,903 s each on 8 vCPUs (AMD EPYC, Intel Xeon).", "DD-RSH-CAM band edges of the host in our DFT code (16 atoms): 29 s on 16 vCPUs (AMD EPYC).", "DD-RSH-CAM relaxation of the host's own cell in our DFT code (16 atoms): 123 s on 8 vCPUs (Intel Xeon).", "DD-RSH-CAM band edges of the host in our DFT code (16 atoms): 55 s on 8 vCPUs (Intel Xeon).", "HSE06 single point of a reference in our DFT code, 2 runs (1 to 2 atoms): 10 to 12 s each on 8 vCPUs (AMD EPYC).", "r²SCAN single point, with a search for lower states, in our DFT code, 3 runs (64 atoms): 17 to 55 s each on 8 vCPUs (AMD EPYC).", "r²SCAN single point of a reference in our DFT code, 2 runs (1 to 2 atoms): 2 to 3 s each on 8 vCPUs (AMD EPYC)."]}